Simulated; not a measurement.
{"formula": "CaRuRhAs2", "space_group": "I-4m2", "property": "plasma frequency and Fermi velocity", "method": {"name": "r²SCAN", "program": "The DFT code and BoltzTraP2 26.3.1", "known_error": "In our tests on 28 metals, its plasma frequencies missed the measured ones by 13% in the median and were mostly too high, most of all in the magnets Fe and FeSn, at 1.7 and 2.6 times the measured."}, "notes": ["BoltzTraP2 interpolated the bands from 187 irreducible k-points. The sums over the Fermi surface are at 300 K, without spin–orbit coupling. The plasma frequency is Drude's, unscreened. All electrons are taken to have one mean free path λ, which isn't calculated. Correlations that make electrons heavier are left out."], "structure": {"cell": {"a": 4.08, "c": 11.127}, "sites": [["Ca", "2a", 0, 0, 0], ["Ru", "2c", 0, 0.5, 0.25], ["Rh", "2d", 0, 0.5, 0.75], ["As", "4e", 0, 0, 0.3678]], "relaxed_in": "r²SCAN", "starting_structure": "a calculated one from the Alexandria database"}, "values": {"plasma_frequency_eV": 4.07, "rms_fermi_velocity_1e5_m_per_s": 5.6, "resistivity_times_mean_free_path_1e-16_ohm_m2": 17.2, "lowest_plasma_frequency_eV": 3.94, "highest_plasma_frequency_eV": 4.33, "resistivity_times_mean_free_path_along_best_axis_1e-16_ohm_m2": 15.5, "resistivity_times_mean_free_path_along_worst_axis_1e-16_ohm_m2": 18.3}, "ground_state": {"method": "r²SCAN", "program": "dft", "energy_above_hull_meV_per_atom": 4, "magnetic_order": "none"}, "notes_on_the_results": {"notes": ["The plasma frequency is 3.94 eV in the ab plane and 4.33 along c, with a root mean square of 4.07. On their own k-mesh, these sums have 0.37 states per eV and atom at the Fermi level.", "The resistivity times λ is 18.3 × 10⁻¹⁶ Ω m² in the ab plane and 15.5 along c, with a harmonic mean of 17.2."]}, "run_times": {"this_property": ["r²SCAN single point with band energies, 3 runs (5 atoms, 512 k-points): from 14 s (bands at 89 k-points) to 29 s (bands at 320 k-points) on 4 vCPUs (AMD EPYC), summing to 64 s.", "BoltzTraP2, band interpolation and Boltzmann transport, 2 runs (5 atoms, 3 bands): 3 s (89 irreducible k-points) and 3 s (187 irreducible k-points) on 4 vCPUs (AMD EPYC).", "Together these used 4.7 vCPU-minutes."]}}